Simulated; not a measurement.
{"formula": "Zn2TiO4", "space_group": "P4_322", "property": "point defect", "of": {"defect": "Li on Zn's site", "site": ["Zn", "4a", 0, 0.2432, 0]}, "method": {"name": "DD-RSH-CAM supercell at one k-point, with the atoms held where r²SCAN left them after a search in PBEsol, and corrected for its size", "program": "VASP 6.6.1, with our DFT code for the band gap and the permittivities, and pydefect 0.10.1 for the correction", "known_error": "Four deep acceptors' levels were 0.4 to 1.2 eV deeper than measured."}, "notes": ["VASP then ran DD-RSH-CAM on three of the defect's structures and on the perfect cell, with the atoms held. Those are the states that were stable in r²SCAN or might become so, and the hybrid hasn't tested any other charge. The valence-band top is the perfect cell's highest level, moved by r²SCAN's step from its k-point to the true top, and the gap of 5.6 eV is DD-RSH-CAM's by our DFT code. DD-RSH-CAM's share of exact exchange falls from 100% at short range to 21% at long range, which is the inverse of the crystal's electronic permittivity, and is half way between at 0.3 Å. Where a band edge is made of d levels whose shell isn't full, DD-RSH-CAM's gap can be far too wide: by 1 to 3 eV in the monoxides from MnO to NiO (Liu et al., 2020, J. Phys.: Condens. Matter 32, 015502). In our tests it is 0.7 eV too wide in TiO₂, whose shell is empty, and in LiCoO₂, whose cobalt has no moment, it is 6.5 eV where HSE06 gives 4.2.", "This Li has no valence electron left to give once the defect's charge is −1, so at +1 the further holes are on the host's atoms. Only the nearest neighbours are listed, so longer bonds may be left out.", "The remaining notes are on the crystal's structure and ground state.", "The gap in r²SCAN is typically 20 to 30% too narrow, by our tests."], "caution": "Some of these results are doubtful; see the notes after them.", "values": {"host_band_gap_eV": 5.62, "stable_charges": [1, -1], "further_charges_may_be_stable": true, "transition_levels": [{"charges": "+1/-1", "above_valence_band_eV": 0.97, "below_conduction_band_eV": 4.65}]}, "structure": {"cell": {"a": 5.999, "c": 8.38}, "sites": [["Zn", "4a", 0, 0.2432, 0], ["Zn", "4c", 0.2534, 0.2534, 0.625], ["Ti", "4b", 0.5, 0.2376, 0], ["O", "8d", 0.0244, 0.2646, 0.2503], ["O", "8d", 0.265, 0.4844, 0.0168]], "relaxed_in": "r²SCAN", "starting_structure": "a measured one from the Crystallography Open Database"}, "ground_state": {"method": "r²SCAN", "program": "our DFT code", "energy_above_hull_meV_per_atom": 13, "magnetic_order": "none"}, "notes_on_the_results": {"notes": ["Charges from +1 to −1 were calculated, in a supercell of 112 atoms whose images lie 11.9 Å apart. There, at one mean-value k-point, away from Γ, VASP relaxed ten defect structures with PBEsol, and then, with r²SCAN, the best at each charge that the defect held. A relaxation stops, often at its first step in the second functional, once it is predicted to gain under 4 meV more in the first or 8 meV in the second, and that gain is counted. One that runs out of steps may have up to 50 meV left. The size correction (after Kumagai and Oba) uses a static permittivity of 20 to 27 by axis. Of two sites it is on the one that is lowest at a charge of −1, by 0.46 eV in PBEsol. Its other charges were started only there, and on another site its levels may differ.", "As the Fermi level rises through the gap, the defect's charge goes from +1 to −1. (+1/−1) lies 0.97 eV above the valence-band top and 4.65 eV below the conduction-band bottom. It takes more than one electron at once (negative U), and there the charge 0 lies 0.16 eV higher.", "Counting from the valence-band top, the study from r²SCAN's energies, in HSE06's gap of 4.2 eV, has (0/−1) at 0.70 eV. That puts (0/−1) 3.46 eV below HSE06's conduction-band bottom. That study's energy at a charge of 0 isn't plain r²SCAN's, whose self-interaction tends to spread a carrier. The trapped hole's energy is taken from its orbital, as calculated in the same structure without that carrier.", "At a charge of −1, it has 6 O at 2.07 to 2.17 Å, where Zn had 6 O at 2.06 to 2.15 Å. At a charge of +1, it has 5 O at 1.85 to 2.12 Å, where Zn had 6 O at 2.06 to 2.15 Å (of which 1 O is now 2.45 Å away), and lies 0.3 Å off the site, and 2 O atoms have moved 0.7 Å towards the defect's site, and two O have formed a bond of 1.55 Å.", "At a charge of +1, DD-RSH-CAM leaves a force of 1.0 eV/Å, net of any in the perfect cell, on an atom, so that state might gain up to some tenths of an eV by relaxing. With self-interaction taken out, the study in r²SCAN traps a hole 0.70 eV from the valence-band top, at a charge of 0. Methods can differ by half an eV or more on such a carrier, even on one structure.", "No starting structure put a second hole into the first one's distortion, so a state with two may lie lower than any here, which would deepen its level or add one."]}, "run_times": {"this_property": ["Our DFT code, r²SCAN DFPT permittivity and Born charges with their ground state (28 atoms, 64 k-points, further k-points of its own for the field's response): 19 s on 16 vCPUs (AMD EPYC).", "Our DFT code, RPA@r²SCAN dielectric matrix at one q-point with its ground state (28 atoms, 2 k-points, 1,258 empty bands, 150 eV screening cutoff): 36 s on 16 vCPUs (AMD EPYC).", "Our DFT code, DD-RSH-CAM single point (28 atoms, 32 k-points): 91 s on 16 vCPUs (AMD EPYC).", "Our DFT code, DD-RSH-CAM's screened stand-in single point with band energies (28 atoms, 32 k-points, bands at 3 k-points): 2.5 min on 16 vCPUs (AMD EPYC).", "Our DFT code, r²SCAN single point (28 atoms, 36 k-points): 11 s on 4 vCPUs (AMD EPYC 9R45).", "Our DFT code, HSE06 single point with band energies (28 atoms, 32 k-points, bands at 3 k-points): 2.1 min on 16 vCPUs (AMD EPYC).", "Our DFT code, r²SCAN single point with band energies (28 atoms, 64 k-points, bands at 4 k-points): 30 s on 4 vCPUs (AMD EPYC).", "Our DFT code, r²SCAN DFPT Γ-point phonons, permittivity and Born charges with their ground state (28 atoms, 64 k-points, further k-points of its own for the field's response): 11 min on 4 vCPUs (Intel Xeon Platinum 8259CL).", "pydefect, finite-size charge corrections, 19 runs: 2 to 3 s each on 4 vCPUs, summing to 49 s.", "Its runs, timed or not, include those on the perfect crystal, and the semilocal search for the defect's structures."]}}